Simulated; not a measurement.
{"formula": "Sr3ScBi3", "space_group": "C2/m", "property": "orbital make-up of the electronic states", "method": {"name": "r²SCAN+rVV10, with Löwdin's projections of the states", "program": "our DFT code", "known_error": "In our tests on 61 crystals, our DFT code and VASP agreed within 0.05 eV on a centre and 1 point on a share nine times in ten, but another choice of orbitals often changes a share by 10 to 60% of itself, and typically moves a centre by 0.1 eV, or by 0.3 for an early metal's d and 0.7 for a metal's p."}, "notes": ["Our DFT code projects the states on free atoms' orbitals, made orthogonal by Löwdin's method, and our own script averages over energy, so counts and shares are approximate.", "A shell's centre is the mean energy of the middle 80% of its filled states, over all its element's atoms, and its marks are the means around their 10% and 90% points. Its count includes its share of the bonds, so a formally empty shell has one too.", "Energies are from the valence-band top, and states are counted down to −17 eV. A shell may have gaps between its marks, so its centre is a mean and needn't be a level. Weight in a distant band can pull a mark far out, and the centre too.", "The shares of the highest filled and the lowest empty state are means over any states that are degenerate with them. Those within 0.3 eV can differ, since a flatter band nearby can outweigh that state.", "The rest of the states lies in shells that aren't named, such as most elements' outer s, or in no orbital, as between the atoms. Most metals' empty p shells aren't projected on, so their neighbours' counts and shares take in part of that weight.", "The empty d shell of Sr is projected on for the shares, and not for the counts.", "The d shells of Sr and Sc are wide enough to take in part of the neighbours' states, so their weight in the filled states can be too high.", "These states are calculated without spin–orbit coupling, which would split Bi 6p.", "The remaining notes are on the crystal's structure and ground state.", "Without spin–orbit coupling, the gap in r²SCAN+rVV10 of a compound of Pb, Bi or Po can be far wider than the real one, as it is in PbTe and Bi₂Te₃.", "With spin–orbit coupling a gap in r²SCAN+rVV10 is usually too narrow, so it needn't be nearer the real one than the gap without."], "values": {"filled_shells": {"Sc 3d": {"electrons_per_atom": 1.8, "centre_eV": -1.24, "lower_mark_eV": null, "upper_mark_eV": -0.6}, "Bi 6s": {"electrons_per_atom": 1.8, "centre_eV": -9.95, "lower_mark_eV": -10.4, "upper_mark_eV": -9.6}, "Bi 6p": {"electrons_per_atom": 4.6, "centre_eV": -1.37, "lower_mark_eV": -2.5, "upper_mark_eV": -0.5}}, "shares_within_0.3_eV_of_the_valence_band_top_percent": {"Bi 6p": 72, "Sr 4d": 19, "Sc 3d": 6, "the rest": 2}, "shares_within_0.3_eV_of_the_conduction_band_bottom_percent": {"Sc 3d": 51, "Sr 4d": 29, "Bi 6p": 3, "Bi 6s": 1, "the rest": 15}, "shares_of_the_highest_filled_state_percent": {"Bi 6p": 76, "Sr 4d": 12, "Sc 3d": 9, "the rest": 2}, "shares_of_the_lowest_empty_state_percent": {"Sc 3d": 48, "Sr 4d": 31, "Bi 6p": 3, "the rest": 18}}, "structure": {"cell": {"a": 9.334, "b": 14.138, "c": 8.293, "beta": 98.24}, "sites": [["Sr", "4g", 0, 0.1659, 0], ["Sr", "4h", 0, 0.2266, 0.5], ["Sr", "4i", 0.3996, 0, 0.1528], ["Sc", "4i", 0.1886, 0, 0.6423], ["Bi", "4i", 0.1041, 0, 0.2947], ["Bi", "8j", 0.1803, 0.335, 0.215]], "relaxed_in": "r²SCAN+rVV10", "starting_structure": "a calculated one from the Alexandria database"}, "ground_state": {"method": "r²SCAN+rVV10", "program": "our DFT code", "energy_above_hull_meV_per_atom": 66, "magnetic_order": "none"}, "notes_on_the_results": {"notes": ["Part of Sc 3d lies far down, among the s bands, which pull its lower mark down to −4.7 eV, so that isn't given as a value."]}, "run_times": {"this_property": ["Our DFT code, r²SCAN+rVV10 single point with density of states, 2 runs (14 atoms, 4×4×4 k-mesh, 7×7×7 k-mesh for the density of states): 49 to 77 s each on 16 vCPUs.", "Of these, the runs added for the analysis of the shells (methods run: r²SCAN+rVV10) used 21 vCPU-minutes.", "Of these, the runs added for the analysis of the band edges (methods run: r²SCAN+rVV10) used 13 vCPU-minutes.", "A calculation may also rest on runs that weren't added for it."]}}